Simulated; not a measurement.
{"formula": "NiPd3Pt4", "space_group": "C2/m", "property": "magnetic moments under pressure", "method": {"name": "r²SCAN, from cells of slightly less and more volume with the shape and atoms relaxed, at 0 K", "program": "dft", "known_error": "In our tests of r²SCAN on three strongly magnetic metals, the net moment's fall with pressure was within 12% of the measured one in two of them, but three times too small in YFe₂, and in 29 crystals whose d ln m/d ln V was 1 or more, another meta-GGA found no magnetic order in half, and typically differed by a factor of two in the rest."}, "notes": ["The values leave out spin–orbit coupling.", "The remaining notes are on the crystal's structure and ground state.", "r²SCAN can give a metal moments that are too large, or that the real one lacks, and can choose the wrong order."], "values": {"log_moment_slope_with_log_volume": 2.56, "hydrostatic_bulk_modulus_GPa": 220}, "structure": {"cell": {"a": 8.737, "b": 3.872, "c": 7.775, "beta": 116.67}, "sites": [["Ni", "2a", 0, 0, 0], ["Pd", "2c", 0, 0, 0.5], ["Pd", "4i", 0.4985, 0, 0.7551], ["Pt", "4i", 0.247, 0, 0.368], ["Pt", "4i", 0.2516, 0, 0.8789]], "relaxed_in": "r²SCAN", "starting_structure": "a calculated one from the Alexandria database"}, "ground_state": {"method": "r²SCAN", "program": "dft", "energy_above_hull_meV_per_atom": 28, "magnetic_order": "ferromagnetic"}, "notes_on_the_results": {"notes": ["With 2% less and more volume (steps of 0.02 in ln V), and the shape and atoms relaxed, in the same magnetic order, the pressure changes by +4.64 and −4.16 GPa, which is a bulk modulus of 220 GPa. Each 1% of volume changes a by 0.38%, b by 0.33% and c by 0.27%, and the angles too.", "The integral of the spin density's size, which is 0.40 μB per atom, changes by −5.07% when squeezed and by +5.18% when stretched, so d ln m/d ln V is 2.56. The net moment changes by −0.147 and +0.149 μB per formula unit."]}, "run_times": {"this_property": ["r²SCAN relaxation in a fixed cell, 9 runs (8 atoms, 810 k-points, spin-polarised): from 45 s (2 steps) to 99 s (4 steps) on 16 vCPUs (Intel Xeon), summing to 9.4 min."]}}